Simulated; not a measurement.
{"formula": "Mg8IrIn2", "space_group": "Immm", "property": "optical response and colour of a metal", "method": {"name": "r²SCAN", "program": "dft", "known_error": "In our tests on 21 metals, its reflectance near 633 nm missed the measured one by 4 percentage points in the median, but by 19 to 28 in copper, TiN and AuAl₂, and in an earlier test by 38 in VN."}, "notes": ["The spectrum is that of independent particles, without local fields or spin–orbit coupling. The free electrons' damping isn't calculated, but taken as 0.1 eV. The transitions between bands are smeared by 0.1 eV, and their lifetimes, which would smooth peaks and dips, are left out.", "A reflectance is a flat surface's at normal incidence, and the colour is that of its mirror reflection in daylight. They and ε are means over polarisations. The film is free-standing and has that mean ε, and the sunlight is AM1.5G. The sphere is far smaller than the wavelength, and a value for a range is a mean over photon energy.", "The lowest plasmon is taken as the first energy at which ε₁ rises through zero with an ε₂ under 2, or under 5 if that zero is sharp. The strongest peak of energy loss can lie far higher. Over 8 eV ε₁ often grazes zero, so the plasmon can be many eV wide, and another zero could have counted. Its energy hasn't been tested against measurement."], "structure": {"cell": {"a": 4.729, "b": 6.862, "c": 14.25}, "sites": [["Mg", "4g", 0, 0.228, 0], ["Mg", "4i", 0, 0, 0.176], ["Mg", "8l", 0, 0.2399, 0.3658], ["Ir", "2b", 0, 0.5, 0.5], ["In", "4j", 0.5, 0, 0.319]], "relaxed_in": "r²SCAN", "starting_structure": "a calculated one from the Alexandria database"}, "values": {"unscreened_plasma_energy_of_free_electrons_eV": 5.12, "least_unscreened_plasma_energy_over_polarisations_eV": 4.99, "polarisation_of_plasmon_and_onset": "none, as they are those of the mean ε", "lowest_plasmon_eV": 11.89, "interband_onset_eV": null, "reflectance_percent": {"450 nm": 68, "550 nm": 67, "633 nm": 63, "650 nm": 62}, "permittivity_at_633_nm": {"ε1": -5.0, "ε2": 30}, "interband_ε2": {"0.5 eV": 80, "0.75 eV": 40, "1 eV": 23, "1.25 eV": 18, "1.5 eV": 28, "2 eV": 30, "3 eV": 13, "5 eV": 3.0}, "plasmonic_quality_−ε1/ε2_at_633_nm": 0.17, "colour_CIELAB": {"L*": 85, "a*": -1, "b*": -2, "C*": 2}, "sunlight_absorbed_by_an_opaque_piece_percent": 33, "daylight_through_a_10_nm_film_percent": 15, "width_of_hyperbolic_range_eV": 0.0, "absorption_of_a_small_sphere_in_water_um2_per_um3": {"400 to 700 nm": 11, "700 to 1350 nm": 5.2}, "mean_interband_ε2_from_800_to_2500_nm": 33}, "ground_state": {"method": "r²SCAN", "program": "dft", "energy_above_hull_meV_per_atom": 12, "magnetic_order": "none"}, "notes_on_the_results": {"notes": ["The free electrons' plasma energy is 5.12 eV (5.2 along a, 5.0 along b and 5.2 along c). The mean ε₁ first rises through zero at 1.36 eV, but with an ε₂ of 22 that is too damped to count as a plasmon. The lowest zero that is sharp, or has little loss, is the plasmon at 11.89 eV.", "Up to 8 eV, the mean ε₂ of the transitions between bands has a local peak of 30 at 2.0 eV. It is already over 1 at 0.3 eV, the lowest energy that is looked at, so no onset is given. A clear window, in which it stays under 1 just above the plasmon, is looked for only where the plasmon lies under 5 eV.", "At 633 nm, depending on the polarisation, it reflects 66% along a, 62% along b and 61% along c, a contrast of 5 points.", "Between 0.5 and 5 eV, a small sphere of it in water absorbs with its most prominent peak at 1.32 eV, where its cross-section for each volume is 6.5 μm² per μm³ and ε is −5.3 + 17i for the polarisation that absorbs most. By 5 eV that cross-section has risen further, to 145. The sphere's plasmon needs ε₁ near −3.5 and a small ε₂.", "From 1.21 eV to 1.59 eV, ε₁ is negative for one polarisation and positive for another, and that is the widest of several such stretches. But to count as hyperbolic it has to be larger in size than ε₂ in both, and no such range is 0.05 eV wide. Within that stretch it comes nearest at 1.33 eV, where ε is 6.9 + 25i along a, −4.7 + 17i along b and −6.3 + 22i along c."]}, "run_times": {"this_property": ["r²SCAN single point with independent-particle optics (11 atoms, 243 k-points, 134 bands, k·p interpolation between the k-points): 1.9 min on 4 vCPUs (AMD EPYC)."]}}